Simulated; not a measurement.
{"material": "amorphous P₀.₉Tb₀.₁O₂.₄ on GaN", "family": "amorphous insulators on GaN and silicon carbide", "design": {"channel": "GaN", "host": "P", "guest": "Tb", "share": 0.1, "nitrogen": 0}, "what": "one periodic stack of amorphous P₀.₉Tb₀.₁O₂.₄ and GaN(0001), with two interfaces", "formula": "Ga120Tb3H18N120O86P29", "method": "Quenched from the melt with the learned potential PET-MAD, and partly relaxed in r²SCAN (our DFT code) with the channel's inner planes held. The barriers use this stack's line-up, HSE06 edges for the channel, and dielectric-dependent PBE0 edges for the vibrating glass. The channel is two mirrored halves, whose backs are capped with hydrogen and face each other across a gap.", "check_against_measurements": {"summary": "Barriers for holes were compared with 18 photoemission values from three groups, mostly of simple oxides on GaN. A change of insulator within one group's values was 0.63 eV off, against 1.03 eV for predicting no change, but among the metal oxides alone it was hardly better than predicting no change. Barriers for electrons failed the same check (1.6 eV off, no better than no change), and oxynitrides, the interface's own dipole and the other properties are unchecked.", "properties": {"barrier for holes": {"bar": "missed, with an error in a change of 0.63 eV, where 0.5 was allowed and predicting no change gives 1.03", "least_change_taken_as_resolved": "0.65 eV"}}, "failed": {"barrier for electrons": "an error in a change of 1.63 eV, against a bar of 0.50 and 1.60 for predicting no change"}}, "known_limit": "Against 12 measured cases on GaN and SiC, ten of this method's conduction edges were within about 0.8 eV, as often high as low. MgO's was about 3 eV too low, and that of an oxide of Al and Ti 1.5 eV too high. So a change in the barrier for electrons between insulators was no better than predicting none. Where our DFT code holds a lanthanide's 4f shell in the core, it uses pslibrary's PAW files with an added f projector. That projector was set by agreement with VASP, so a repeat in VASP isn't wholly independent.", "caveats": ["The learned potential treated Tb as Y. DFT has Tb with its 4f shell in the core, so the edges leave out any 4f levels.", "By our own rule, a cell is partly crystallised if its cations' strongest Bragg peak is over half a perfect crystal's. Glassy ones have 0.15 to 0.4 of it, and some lie between.", "The hybrid's gaps of these glasses can miss those of real films by about 2 eV either way. Silica's is 9.9 eV against a measured 8.9 (Afanas'ev and Stesmans, 2000), and MgO's barriers on GaN are 2.3 eV for holes and 0.1 for electrons, against a measured 1.2 and 2.8 (Supardan and colleagues, 2019)."], "quench_ps": 14.1, "partly_crystallised": false, "strongest_bragg_peak_of_the_cations": 0.211, "barriers_ev": {"electrons": 5.168, "holes": 0.85}, "r2scan_gap_at_one_k_point_ev": 0.177, "largest_force_left_ev_angstrom": 0.102, "structure_from_learned_potential": {"lattice_angstrom": [[9.567, 5.524, 0.0], [-9.567, 5.524, 0.0], [0.0, 0.0, 51.106]], "sites_fractional": [["Ga", 0.9955, 0.4935, 0.5494], ["Ga", 0.1661, 0.8354, 0.5488], ["Ga", 0.9971, 0.9978, 0.5463], ["Ga", 0.1591, 0.3312, 0.5473], ["Ga", 0.3321, 0.6583, 0.5498], ["Ga", 0.3326, 0.1747, 0.5511], ["Ga", 0.501, 0.5, 0.5467], ["Ga", 0.6671, 0.8321, 0.5504], ["Ga", 0.5032, 0.0003, 0.5477], ["Ga", 0.6618, 0.3263, 0.5482], ["Ga", 0.8356, 0.6679, 0.5483], ["Ga", 0.8339, 0.1669, 0.5464], ["N", 0.1667, 0.6656, 0.5387], ["N", 0.3347, 0.0053, 0.5385], ["N", 0.1648, 0.1658, 0.5365], ["N", 0.3309, 0.4953, 0.5357], ["N", 0.4976, 0.8279, 0.5377], ["N", 0.4984, 0.3329, 0.536], ["N", 0.6694, 0.6688, 0.5365], ["N", 0.8287, 0.9959, 0.536], ["N", 0.6673, 0.1653, 0.5347], ["N", 0.8295, 0.4972, 0.5375], ["N", 0.0009, 0.8317, 0.5346], ["N", 0.9976, 0.334, 0.5338], ["Ga", 0.1666, 0.6661, 0.499], ["Ga", 0.3335, 0.0015, 0.4989], ["Ga", 0.1672, 0.167, 0.4981], ["Ga", 0.3327, 0.4994, 0.4978], ["Ga", 0.5, 0.8322, 0.4987], ["Ga", 0.4995, 0.3328, 0.498], ["Ga", 0.6678, 0.6678, 0.4981], ["Ga", 0.8321, 0.9991, 0.4979], ["Ga", 0.6672, 0.167, 0.4973], ["Ga", 0.8329, 0.4994, 0.4986], ["Ga", 0.0001, 0.8327, 0.4973], ["Ga", 0.9998, 0.3337, 0.497], ["N", 0.0, 0.5, 0.4857], ["N", 0.1667, 0.8333, 0.4857], ["N", 0.0, 0.0, 0.4857], ["N", 0.1667, 0.3333, 0.4857], ["N", 0.3333, 0.6667, 0.4857], ["N", 0.3333, 0.1667, 0.4857], ["N", 0.5, 0.5, 0.4857], ["N", 0.6667, 0.8333, 0.4857], ["N", 0.5, 0.0, 0.4857], ["N", 0.6667, 0.3333, 0.4857], ["N", 0.8333, 0.6667, 0.4857], ["N", 0.8333, 0.1667, 0.4857], ["Ga", 0.0, 0.5, 0.4474], ["Ga", 0.1667, 0.8333, 0.4474], ["Ga", 0.0, 0.0, 0.4474], ["Ga", 0.1667, 0.3333, 0.4474], ["Ga", 0.3333, 0.6667, 0.4474], ["Ga", 0.3333, 0.1667, 0.4474], ["Ga", 0.5, 0.5, 0.4474], ["Ga", 0.6667, 0.8333, 0.4474], ["Ga", 0.5, 0.0, 0.4474], ["Ga", 0.6667, 0.3333, 0.4474], ["Ga", 0.8333, 0.6667, 0.4474], ["Ga", 0.8333, 0.1667, 0.4474], ["N", 0.1667, 0.6667, 0.4348], ["N", 0.3333, 1.0, 0.4348], ["N", 0.1667, 0.1667, 0.4348], ["N", 0.3333, 0.5, 0.4348], ["N", 0.5, 0.8333, 0.4348], ["N", 0.5, 0.3333, 0.4348], ["N", 0.6667, 0.6667, 0.4348], ["N", 0.8333, 1.0, 0.4348], ["N", 0.6667, 0.1667, 0.4348], ["N", 0.8333, 0.5, 0.4348], ["N", 0.0, 0.8333, 0.4348], ["N", 1.0, 0.3333, 0.4348], ["Ga", 0.1667, 0.6667, 0.3965], ["Ga", 0.3333, 1.0, 0.3965], ["Ga", 0.1667, 0.1667, 0.3965], ["Ga", 0.3333, 0.5, 0.3965], ["Ga", 0.5, 0.8333, 0.3965], ["Ga", 0.5, 0.3333, 0.3965], ["Ga", 0.6667, 0.6667, 0.3965], ["Ga", 0.8333, 1.0, 0.3965], ["Ga", 0.6667, 0.1667, 0.3965], ["Ga", 0.8333, 0.5, 0.3965], ["Ga", 0.0, 0.8333, 0.3965], ["Ga", 1.0, 0.3333, 0.3965], ["N", 0.0, 0.5, 0.384], ["N", 0.1667, 0.8333, 0.384], ["N", 0.0, 0.0, 0.384], ["N", 0.1667, 0.3333, 0.384], ["N", 0.3333, 0.6667, 0.384], ["N", 0.3333, 0.1667, 0.384], ["N", 0.5, 0.5, 0.384], ["N", 0.6667, 0.8333, 0.384], ["N", 0.5, 0.0, 0.384], ["N", 0.6667, 0.3333, 0.384], ["N", 0.8333, 0.6667, 0.384], ["N", 0.8333, 0.1667, 0.384], ["Ga", 0.0, 0.5, 0.3457], ["Ga", 0.1667, 0.8333, 0.3457], ["Ga", 0.0, 0.0, 0.3457], ["Ga", 0.1667, 0.3333, 0.3457], ["Ga", 0.3333, 0.6667, 0.3457], ["Ga", 0.3333, 0.1667, 0.3457], ["Ga", 0.5, 0.5, 0.3457], ["Ga", 0.6667, 0.8333, 0.3457], ["Ga", 0.5, 0.0, 0.3457], ["Ga", 0.6667, 0.3333, 0.3457], ["Ga", 0.8333, 0.6667, 0.3457], ["Ga", 0.8333, 0.1667, 0.3457], ["N", 0.1667, 0.6667, 0.3332], ["N", 0.3333, 1.0, 0.3332], ["N", 0.1667, 0.1667, 0.3332], ["N", 0.3333, 0.5, 0.3332], ["N", 0.5, 0.8333, 0.3332], ["N", 0.5, 0.3333, 0.3332], ["N", 0.6667, 0.6667, 0.3332], ["N", 0.8333, 1.0, 0.3332], ["N", 0.6667, 0.1667, 0.3332], ["N", 0.8333, 0.5, 0.3332], ["N", 0.0, 0.8333, 0.3332], ["N", 1.0, 0.3333, 0.3332], ["H", 0.3333, 1.0, 0.3132], ["H", 0.1667, 0.1667, 0.3132], ["H", 0.3333, 0.5, 0.3132], ["H", 0.5, 0.8333, 0.3132], ["H", 0.6667, 0.6667, 0.3132], ["H", 0.6667, 0.1667, 0.3132], ["H", 0.8333, 0.5, 0.3132], ["H", 0.0, 0.8333, 0.3132], ["H", 1.0, 0.3333, 0.3132], ["Ga", 0.9989, 0.4928, 0.0013], ["Ga", 0.1773, 0.8317, 0.9995], ["Ga", 0.9985, 0.9938, 0.0009], ["Ga", 0.1678, 0.3292, 0.9998], ["Ga", 0.3343, 0.6616, 0.9974], ["Ga", 0.3373, 0.1689, 0.0006], ["Ga", 0.4992, 0.4981, 0.0013], ["Ga", 0.6508, 0.8221, 0.0003], ["Ga", 0.5036, 0.001, 0.0003], ["Ga", 0.6667, 0.3317, 0.0028], ["Ga", 0.8351, 0.6577, 0.998], ["Ga", 0.8375, 0.1635, 0.9996], ["N", 0.1657, 0.662, 0.0123], ["N", 0.3374, 0.0025, 0.0123], ["N", 0.1681, 0.1612, 0.013], ["N", 0.3323, 0.4967, 0.0127], ["N", 0.4925, 0.8328, 0.0136], ["N", 0.5016, 0.3339, 0.0135], ["N", 0.6719, 0.6654, 0.0113], ["N", 0.825, 0.9888, 0.0119], ["N", 0.6721, 0.1675, 0.0126], ["N", 0.8327, 0.4976, 0.0139], ["N", 0.0034, 0.8264, 0.01], ["N", 0.0023, 0.3287, 0.0131], ["Ga", 0.1672, 0.666, 0.0504], ["Ga", 0.334, 0.0004, 0.0507], ["Ga", 0.1673, 0.1666, 0.0509], ["Ga", 0.3325, 0.5, 0.0506], ["Ga", 0.4984, 0.8329, 0.0511], ["Ga", 0.4999, 0.3336, 0.0515], ["Ga", 0.6682, 0.6669, 0.0504], ["Ga", 0.8317, 0.9985, 0.0505], ["Ga", 0.6679, 0.1665, 0.051], ["Ga", 0.8337, 0.5004, 0.0514], ["Ga", 0.0006, 0.8319, 0.05], ["Ga", 0.0006, 0.3327, 0.0509], ["N", 0.0, 0.5, 0.0633], ["N", 0.1667, 0.8333, 0.0633], ["N", 0.0, 0.0, 0.0633], ["N", 0.1667, 0.3333, 0.0633], ["N", 0.3333, 0.6667, 0.0633], ["N", 0.3333, 0.1667, 0.0633], ["N", 0.5, 0.5, 0.0633], ["N", 0.6667, 0.8333, 0.0633], ["N", 0.5, 0.0, 0.0633], ["N", 0.6667, 0.3333, 0.0633], ["N", 0.8333, 0.6667, 0.0633], ["N", 0.8333, 0.1667, 0.0633], ["Ga", 0.0, 0.5, 0.1016], ["Ga", 0.1667, 0.8333, 0.1016], ["Ga", 0.0, 0.0, 0.1016], ["Ga", 0.1667, 0.3333, 0.1016], ["Ga", 0.3333, 0.6667, 0.1016], ["Ga", 0.3333, 0.1667, 0.1016], ["Ga", 0.5, 0.5, 0.1016], ["Ga", 0.6667, 0.8333, 0.1016], ["Ga", 0.5, 0.0, 0.1016], ["Ga", 0.6667, 0.3333, 0.1016], ["Ga", 0.8333, 0.6667, 0.1016], ["Ga", 0.8333, 0.1667, 0.1016], ["N", 0.1667, 0.6667, 0.1142], ["N", 0.3333, 1.0, 0.1142], ["N", 0.1667, 0.1667, 0.1142], ["N", 0.3333, 0.5, 0.1142], ["N", 0.5, 0.8333, 0.1142], ["N", 0.5, 0.3333, 0.1142], ["N", 0.6667, 0.6667, 0.1142], ["N", 0.8333, 1.0, 0.1142], ["N", 0.6667, 0.1667, 0.1142], ["N", 0.8333, 0.5, 0.1142], ["N", 0.0, 0.8333, 0.1142], ["N", 1.0, 0.3333, 0.1142], ["Ga", 0.1667, 0.6667, 0.1525], ["Ga", 0.3333, 1.0, 0.1525], ["Ga", 0.1667, 0.1667, 0.1525], ["Ga", 0.3333, 0.5, 0.1525], ["Ga", 0.5, 0.8333, 0.1525], ["Ga", 0.5, 0.3333, 0.1525], ["Ga", 0.6667, 0.6667, 0.1525], ["Ga", 0.8333, 1.0, 0.1525], ["Ga", 0.6667, 0.1667, 0.1525], ["Ga", 0.8333, 0.5, 0.1525], ["Ga", 0.0, 0.8333, 0.1525], ["Ga", 1.0, 0.3333, 0.1525], ["N", 0.0, 0.5, 0.165], ["N", 0.1667, 0.8333, 0.165], ["N", 0.0, 0.0, 0.165], ["N", 0.1667, 0.3333, 0.165], ["N", 0.3333, 0.6667, 0.165], ["N", 0.3333, 0.1667, 0.165], ["N", 0.5, 0.5, 0.165], ["N", 0.6667, 0.8333, 0.165], ["N", 0.5, 0.0, 0.165], ["N", 0.6667, 0.3333, 0.165], ["N", 0.8333, 0.6667, 0.165], ["N", 0.8333, 0.1667, 0.165], ["Ga", 0.0, 0.5, 0.2033], ["Ga", 0.1667, 0.8333, 0.2033], ["Ga", 0.0, 0.0, 0.2033], ["Ga", 0.1667, 0.3333, 0.2033], ["Ga", 0.3333, 0.6667, 0.2033], ["Ga", 0.3333, 0.1667, 0.2033], ["Ga", 0.5, 0.5, 0.2033], ["Ga", 0.6667, 0.8333, 0.2033], ["Ga", 0.5, 0.0, 0.2033], ["Ga", 0.6667, 0.3333, 0.2033], ["Ga", 0.8333, 0.6667, 0.2033], ["Ga", 0.8333, 0.1667, 0.2033], ["N", 0.1667, 0.6667, 0.2158], ["N", 0.3333, 1.0, 0.2158], ["N", 0.1667, 0.1667, 0.2158], ["N", 0.3333, 0.5, 0.2158], ["N", 0.5, 0.8333, 0.2158], ["N", 0.5, 0.3333, 0.2158], ["N", 0.6667, 0.6667, 0.2158], ["N", 0.8333, 1.0, 0.2158], ["N", 0.6667, 0.1667, 0.2158], ["N", 0.8333, 0.5, 0.2158], ["N", 0.0, 0.8333, 0.2158], ["N", 1.0, 0.3333, 0.2158], ["H", 0.3333, 1.0, 0.2358], ["H", 0.1667, 0.1667, 0.2358], ["H", 0.3333, 0.5, 0.2358], ["H", 0.5, 0.8333, 0.2358], ["H", 0.6667, 0.6667, 0.2358], ["H", 0.6667, 0.1667, 0.2358], ["H", 0.8333, 0.5, 0.2358], ["H", 0.0, 0.8333, 0.2358], ["H", 1.0, 0.3333, 0.2358], ["P", 0.1578, 0.1964, 0.8076], ["O", 0.184, 0.2049, 0.7438], ["O", 0.2727, 0.1775, 0.8155], ["O", 0.8766, 0.7006, 0.5844], ["O", 0.1005, 0.7393, 0.6586], ["O", 0.9157, 0.0126, 0.6472], ["P", 0.2781, 0.2532, 0.6124], ["P", 0.8676, 0.9165, 0.7266], ["P", 0.0003, 0.8431, 0.5925], ["O", 0.1833, 0.4076, 0.6646], ["O", 0.4371, 0.9004, 0.929], ["O", 0.146, 0.2713, 0.9652], ["O", 0.7564, 0.7698, 0.6307], ["O", 0.3254, 0.8603, 0.6843], ["O", 0.5994, 0.2654, 0.5818], ["O", 0.8279, 0.4277, 0.9243], ["Tb", 0.8018, 0.1382, 0.6478], ["O", 0.0871, 0.4116, 0.7564], ["O", 0.676, 0.8218, 0.5871], ["O", 0.1185, 0.4358, 0.9234], ["O", 0.3427, 0.617, 0.5856], ["O", 0.6481, 0.9245, 0.6299], ["O", 0.9701, 0.4449, 0.5843], ["O", 0.504, 0.3643, 0.9256], ["O", 0.2037, 0.6566, 0.7344], ["O", 0.8761, 0.7676, 0.8414], ["O", 0.1888, 0.3256, 0.7908], ["O", 0.977, 0.3043, 0.6232], ["P", 0.5074, 0.2697, 0.9447], ["O", 0.1543, 0.9392, 0.7607], ["O", 0.208, 0.9094, 0.9242], ["P", 0.986, 0.7141, 0.6808], ["O", 0.0185, 0.4086, 0.804], ["O", 0.8834, 0.1567, 0.9649], ["O", 0.7114, 0.0247, 0.687], ["P", 0.5693, 0.042, 0.937], ["P", 0.0104, 0.1439, 0.9545], ["O", 0.2153, 0.4568, 0.7137], ["P", 0.5796, 0.1431, 0.5993], ["O", 0.064, 0.7829, 0.7055], ["P", 0.8226, 0.465, 0.952], ["O", 0.8392, 0.6041, 0.9618], ["O", 0.2096, 0.2388, 0.6945], ["P", 0.266, 0.8413, 0.6571], ["O", 0.5148, 0.7322, 0.9709], ["P", 0.1304, 0.5034, 0.7324], ["O", 0.8425, 0.3174, 0.6755], ["O", 0.0695, 0.0612, 0.8691], ["O", 0.8667, 0.5737, 0.6797], ["P", 0.7646, 0.8247, 0.8421], ["O", 0.0006, 0.008, 0.965], ["O", 0.2761, 0.5832, 0.7876], ["P", 0.4103, 0.1275, 0.6427], ["P", 0.036, 0.9368, 0.7744], ["P", 0.8921, 0.3109, 0.7018], ["O", 0.9162, 0.4278, 0.9684], ["P", 0.9044, 0.8754, 0.6435], ["O", 0.0043, 0.8597, 0.6231], ["P", 0.2741, 0.8416, 0.9373], ["O", 0.0021, 0.1439, 0.9252], ["O", 0.2173, 0.6849, 0.9279], ["O", 0.7827, 0.5719, 0.804], ["O", 0.0569, 0.1985, 0.8293], ["O", 0.3277, 0.4191, 0.6158], ["P", 0.4189, 0.5544, 0.6], ["P", 0.1465, 0.4489, 0.7893], ["P", 0.8381, 0.7158, 0.8113], ["O", 0.6452, 0.7577, 0.8592], ["O", 0.047, 0.0655, 0.789], ["P", 0.6882, 0.0394, 0.7153], ["O", 0.977, 0.8171, 0.7953], ["O", 0.7768, 0.2109, 0.7212], ["O", 0.5267, 0.1546, 0.9298], ["O", 0.7414, 0.7879, 0.8106], ["O", 0.3978, 0.1904, 0.9656], ["Tb", 0.277, 0.8848, 0.7243], ["O", 0.3797, 0.5853, 0.9319], ["O", 0.6922, 0.19, 0.6189], ["O", 0.9063, 0.897, 0.7558], ["O", 0.3312, 0.2391, 0.5853], ["O", 0.1329, 0.1609, 0.6189], ["O", 0.9397, 0.2025, 0.8705], ["O", 0.5508, 0.0158, 0.5825], ["O", 0.865, 0.1817, 0.5816], ["O", 0.1397, 0.8551, 0.5846], ["O", 0.7901, 0.0035, 0.7324], ["Tb", 0.9107, 0.2596, 0.9094], ["O", 0.5841, 0.0377, 0.9665], ["P", 0.9885, 0.1137, 0.856], ["O", 0.3252, 0.8038, 0.6352], ["O", 0.2644, 0.07, 0.7129], ["P", 0.1758, 0.1327, 0.7195], ["O", 0.7809, 0.7877, 0.7127], ["O", 0.5252, 0.1713, 0.661], ["O", 0.659, 0.3469, 0.9633], ["O", 0.4838, 0.497, 0.9656], ["O", 0.2152, 0.553, 0.9683], ["P", 0.1583, 0.3452, 0.6904], ["P", 0.6493, 0.8077, 0.6165], ["O", 0.2696, 0.993, 0.6503], ["O", 0.9831, 0.9626, 0.5818], ["O", 0.9849, 0.4527, 0.7165], ["P", 0.5203, 0.6294, 0.9493], ["O", 0.6461, 0.6947, 0.9335], ["O", 0.9964, 0.2504, 0.699], ["O", 0.4348, 0.0877, 0.6138], ["O", 0.5466, 0.9815, 0.7266], ["O", 0.6947, 0.0769, 0.9211], ["O", 0.5103, 0.6628, 0.6217], ["O", 0.2743, 0.8385, 0.9677], ["O", 0.1242, 0.3401, 0.5821], ["P", 0.2283, 0.555, 0.9384], ["O", 0.3771, 0.2475, 0.6351], ["P", 0.9849, 0.3184, 0.5942], ["O", 0.934, 0.8221, 0.6687], ["O", 0.012, 0.0172, 0.7129], ["O", 0.5154, 0.5285, 0.5826], ["O", 0.8461, 0.9876, 0.8426]]}, "structure_after_r2scan": {"lattice_angstrom": [[9.567, 5.524, 0.0], [-9.567, 5.524, 0.0], [0.0, 0.0, 51.106]], "sites_fractional": [["Ga", 0.996, 0.4939, 0.5498], ["Ga", 0.1657, 0.8378, 0.5498], ["Ga", 0.9983, 0.0007, 0.5465], ["Ga", 0.1601, 0.3319, 0.5484], ["Ga", 0.3319, 0.66, 0.5502], ["Ga", 0.336, 0.1784, 0.5518], ["Ga", 0.5013, 0.5029, 0.5473], ["Ga", 0.6676, 0.8349, 0.5507], ["Ga", 0.5034, 0.0011, 0.5474], ["Ga", 0.6612, 0.3277, 0.5475], ["Ga", 0.8362, 0.6707, 0.5492], ["Ga", 0.8352, 0.1682, 0.5469], ["N", 0.1665, 0.6677, 0.5391], ["N", 0.3347, 0.0066, 0.5387], ["N", 0.1669, 0.168, 0.5367], ["N", 0.3308, 0.4968, 0.5361], ["N", 0.4977, 0.8285, 0.5375], ["N", 0.4988, 0.3367, 0.5358], ["N", 0.6703, 0.6712, 0.5368], ["N", 0.8294, 0.9974, 0.536], ["N", 0.6689, 0.1669, 0.5346], ["N", 0.8304, 0.4997, 0.5379], ["N", 0.0013, 0.8335, 0.535], ["N", 0.9994, 0.3353, 0.5341], ["Ga", 0.1667, 0.6667, 0.4993], ["Ga", 0.3331, 0.0017, 0.4991], ["Ga", 0.1675, 0.1675, 0.4985], ["Ga", 0.3325, 0.4992, 0.4981], ["Ga", 0.5, 0.832, 0.4987], ["Ga", 0.4991, 0.3333, 0.498], ["Ga", 0.668, 0.6681, 0.4985], ["Ga", 0.8321, 0.9992, 0.498], ["Ga", 0.6676, 0.1671, 0.4973], ["Ga", 0.8332, 0.5001, 0.4988], ["Ga", 0.0001, 0.833, 0.4976], ["Ga", 0.0002, 0.3338, 0.4973], ["N", 0.0, 0.5, 0.4857], ["N", 0.1667, 0.8333, 0.4857], ["N", 0.0, 0.0, 0.4857], ["N", 0.1667, 0.3333, 0.4857], ["N", 0.3333, 0.6667, 0.4857], ["N", 0.3333, 0.1667, 0.4857], ["N", 0.5, 0.5, 0.4857], ["N", 0.6667, 0.8333, 0.4857], ["N", 0.5, 0.0, 0.4857], ["N", 0.6667, 0.3333, 0.4857], ["N", 0.8333, 0.6667, 0.4857], ["N", 0.8333, 0.1667, 0.4857], ["Ga", 0.0, 0.5, 0.4474], ["Ga", 0.1667, 0.8333, 0.4474], ["Ga", 0.0, 0.0, 0.4474], ["Ga", 0.1667, 0.3333, 0.4474], ["Ga", 0.3333, 0.6667, 0.4474], ["Ga", 0.3333, 0.1667, 0.4474], ["Ga", 0.5, 0.5, 0.4474], ["Ga", 0.6667, 0.8333, 0.4474], ["Ga", 0.5, 0.0, 0.4474], ["Ga", 0.6667, 0.3333, 0.4474], ["Ga", 0.8333, 0.6667, 0.4474], ["Ga", 0.8333, 0.1667, 0.4474], ["N", 0.1667, 0.6667, 0.4348], ["N", 0.3333, 1.0, 0.4348], ["N", 0.1667, 0.1667, 0.4348], ["N", 0.3333, 0.5, 0.4348], ["N", 0.5, 0.8333, 0.4348], ["N", 0.5, 0.3333, 0.4348], ["N", 0.6667, 0.6667, 0.4348], ["N", 0.8333, 1.0, 0.4348], ["N", 0.6667, 0.1667, 0.4348], ["N", 0.8333, 0.5, 0.4348], ["N", 0.0, 0.8333, 0.4348], ["N", 1.0, 0.3333, 0.4348], ["Ga", 0.1667, 0.6667, 0.3965], ["Ga", 0.3333, 1.0, 0.3965], ["Ga", 0.1667, 0.1667, 0.3965], ["Ga", 0.3333, 0.5, 0.3965], ["Ga", 0.5, 0.8333, 0.3965], ["Ga", 0.5, 0.3333, 0.3965], ["Ga", 0.6667, 0.6667, 0.3965], ["Ga", 0.8333, 1.0, 0.3965], ["Ga", 0.6667, 0.1667, 0.3965], ["Ga", 0.8333, 0.5, 0.3965], ["Ga", 0.0, 0.8333, 0.3965], ["Ga", 1.0, 0.3333, 0.3965], ["N", 0.0, 0.5, 0.384], ["N", 0.1667, 0.8333, 0.384], ["N", 0.0, 0.0, 0.384], ["N", 0.1667, 0.3333, 0.384], ["N", 0.3333, 0.6667, 0.384], ["N", 0.3333, 0.1667, 0.384], ["N", 0.5, 0.5, 0.384], ["N", 0.6667, 0.8333, 0.384], ["N", 0.5, 0.0, 0.384], ["N", 0.6667, 0.3333, 0.384], ["N", 0.8333, 0.6667, 0.384], ["N", 0.8333, 0.1667, 0.384], ["Ga", 0.0, 0.5, 0.3457], ["Ga", 0.1667, 0.8333, 0.3457], ["Ga", 0.0, 0.0, 0.3457], ["Ga", 0.1667, 0.3333, 0.3457], ["Ga", 0.3333, 0.6667, 0.3457], ["Ga", 0.3333, 0.1667, 0.3457], ["Ga", 0.5, 0.5, 0.3457], ["Ga", 0.6667, 0.8333, 0.3457], ["Ga", 0.5, 0.0, 0.3457], ["Ga", 0.6667, 0.3333, 0.3457], ["Ga", 0.8333, 0.6667, 0.3457], ["Ga", 0.8333, 0.1667, 0.3457], ["N", 0.1667, 0.6667, 0.3332], ["N", 0.3333, 1.0, 0.3332], ["N", 0.1667, 0.1667, 0.3332], ["N", 0.3333, 0.5, 0.3332], ["N", 0.5, 0.8333, 0.3332], ["N", 0.5, 0.3333, 0.3332], ["N", 0.6667, 0.6667, 0.3332], ["N", 0.8333, 1.0, 0.3332], ["N", 0.6667, 0.1667, 0.3332], ["N", 0.8333, 0.5, 0.3332], ["N", 0.0, 0.8333, 0.3332], ["N", 1.0, 0.3333, 0.3332], ["H", 0.3333, 1.0, 0.3132], ["H", 0.1667, 0.1667, 0.3132], ["H", 0.3333, 0.5, 0.3132], ["H", 0.5, 0.8333, 0.3132], ["H", 0.6667, 0.6667, 0.3132], ["H", 0.6667, 0.1667, 0.3132], ["H", 0.8333, 0.5, 0.3132], ["H", 0.0, 0.8333, 0.3132], ["H", 1.0, 0.3333, 0.3132], ["Ga", 0.9992, 0.4947, 0.0011], ["Ga", 0.1785, 0.8341, 0.9997], ["Ga", 0.9991, 0.9969, 0.0002], ["Ga", 0.1679, 0.3319, 0.9996], ["Ga", 0.334, 0.6643, 0.9977], ["Ga", 0.3375, 0.1708, 0.0005], ["Ga", 0.4994, 0.5005, 0.0011], ["Ga", 0.6516, 0.8244, 0.9999], ["Ga", 0.5035, 0.0023, 0.0001], ["Ga", 0.6666, 0.3335, 0.0026], ["Ga", 0.8355, 0.6601, 0.9982], ["Ga", 0.8367, 0.1655, 0.9995], ["N", 0.1654, 0.6638, 0.0125], ["N", 0.3383, 0.005, 0.0125], ["N", 0.1685, 0.1635, 0.0129], ["N", 0.3326, 0.4989, 0.0128], ["N", 0.4934, 0.8347, 0.0136], ["N", 0.5019, 0.3362, 0.0135], ["N", 0.6721, 0.6673, 0.0114], ["N", 0.8259, 0.9912, 0.0118], ["N", 0.6719, 0.1695, 0.0127], ["N", 0.8328, 0.4992, 0.0138], ["N", 0.0042, 0.8296, 0.0099], ["N", 0.0023, 0.3308, 0.0131], ["Ga", 0.167, 0.6661, 0.0504], ["Ga", 0.3343, 0.0009, 0.0507], ["Ga", 0.1673, 0.1668, 0.0507], ["Ga", 0.3324, 0.5, 0.0506], ["Ga", 0.4985, 0.8332, 0.051], ["Ga", 0.4999, 0.3339, 0.0513], ["Ga", 0.6682, 0.6672, 0.0503], ["Ga", 0.8316, 0.9986, 0.0502], ["Ga", 0.6679, 0.1668, 0.0509], ["Ga", 0.8336, 0.5005, 0.0513], ["Ga", 0.0007, 0.8324, 0.0498], ["Ga", 0.0006, 0.333, 0.0508], ["N", 0.0, 0.5, 0.0633], ["N", 0.1667, 0.8333, 0.0633], ["N", 0.0, 0.0, 0.0633], ["N", 0.1667, 0.3333, 0.0633], ["N", 0.3333, 0.6667, 0.0633], ["N", 0.3333, 0.1667, 0.0633], ["N", 0.5, 0.5, 0.0633], ["N", 0.6667, 0.8333, 0.0633], ["N", 0.5, 0.0, 0.0633], ["N", 0.6667, 0.3333, 0.0633], ["N", 0.8333, 0.6667, 0.0633], ["N", 0.8333, 0.1667, 0.0633], ["Ga", 0.0, 0.5, 0.1016], ["Ga", 0.1667, 0.8333, 0.1016], ["Ga", 0.0, 0.0, 0.1016], ["Ga", 0.1667, 0.3333, 0.1016], ["Ga", 0.3333, 0.6667, 0.1016], ["Ga", 0.3333, 0.1667, 0.1016], ["Ga", 0.5, 0.5, 0.1016], ["Ga", 0.6667, 0.8333, 0.1016], ["Ga", 0.5, 0.0, 0.1016], ["Ga", 0.6667, 0.3333, 0.1016], ["Ga", 0.8333, 0.6667, 0.1016], ["Ga", 0.8333, 0.1667, 0.1016], ["N", 0.1667, 0.6667, 0.1142], ["N", 0.3333, 1.0, 0.1142], ["N", 0.1667, 0.1667, 0.1142], ["N", 0.3333, 0.5, 0.1142], ["N", 0.5, 0.8333, 0.1142], ["N", 0.5, 0.3333, 0.1142], ["N", 0.6667, 0.6667, 0.1142], ["N", 0.8333, 1.0, 0.1142], ["N", 0.6667, 0.1667, 0.1142], ["N", 0.8333, 0.5, 0.1142], ["N", 0.0, 0.8333, 0.1142], ["N", 1.0, 0.3333, 0.1142], ["Ga", 0.1667, 0.6667, 0.1525], ["Ga", 0.3333, 1.0, 0.1525], ["Ga", 0.1667, 0.1667, 0.1525], ["Ga", 0.3333, 0.5, 0.1525], ["Ga", 0.5, 0.8333, 0.1525], ["Ga", 0.5, 0.3333, 0.1525], ["Ga", 0.6667, 0.6667, 0.1525], ["Ga", 0.8333, 1.0, 0.1525], ["Ga", 0.6667, 0.1667, 0.1525], ["Ga", 0.8333, 0.5, 0.1525], ["Ga", 0.0, 0.8333, 0.1525], ["Ga", 1.0, 0.3333, 0.1525], ["N", 0.0, 0.5, 0.165], ["N", 0.1667, 0.8333, 0.165], ["N", 0.0, 0.0, 0.165], ["N", 0.1667, 0.3333, 0.165], ["N", 0.3333, 0.6667, 0.165], ["N", 0.3333, 0.1667, 0.165], ["N", 0.5, 0.5, 0.165], ["N", 0.6667, 0.8333, 0.165], ["N", 0.5, 0.0, 0.165], ["N", 0.6667, 0.3333, 0.165], ["N", 0.8333, 0.6667, 0.165], ["N", 0.8333, 0.1667, 0.165], ["Ga", 0.0, 0.5, 0.2033], ["Ga", 0.1667, 0.8333, 0.2033], ["Ga", 0.0, 0.0, 0.2033], ["Ga", 0.1667, 0.3333, 0.2033], ["Ga", 0.3333, 0.6667, 0.2033], ["Ga", 0.3333, 0.1667, 0.2033], ["Ga", 0.5, 0.5, 0.2033], ["Ga", 0.6667, 0.8333, 0.2033], ["Ga", 0.5, 0.0, 0.2033], ["Ga", 0.6667, 0.3333, 0.2033], ["Ga", 0.8333, 0.6667, 0.2033], ["Ga", 0.8333, 0.1667, 0.2033], ["N", 0.1667, 0.6667, 0.2158], ["N", 0.3333, 1.0, 0.2158], ["N", 0.1667, 0.1667, 0.2158], ["N", 0.3333, 0.5, 0.2158], ["N", 0.5, 0.8333, 0.2158], ["N", 0.5, 0.3333, 0.2158], ["N", 0.6667, 0.6667, 0.2158], ["N", 0.8333, 1.0, 0.2158], ["N", 0.6667, 0.1667, 0.2158], ["N", 0.8333, 0.5, 0.2158], ["N", 0.0, 0.8333, 0.2158], ["N", 1.0, 0.3333, 0.2158], ["H", 0.3333, 1.0, 0.2358], ["H", 0.1667, 0.1667, 0.2358], ["H", 0.3333, 0.5, 0.2358], ["H", 0.5, 0.8333, 0.2358], ["H", 0.6667, 0.6667, 0.2358], ["H", 0.6667, 0.1667, 0.2358], ["H", 0.8333, 0.5, 0.2358], ["H", 0.0, 0.8333, 0.2358], ["H", 1.0, 0.3333, 0.2358], ["P", 0.172, 0.2407, 0.8075], ["O", 0.1837, 0.2221, 0.7498], ["O", 0.3189, 0.2853, 0.8071], ["O", 0.8748, 0.711, 0.5852], ["O", 0.0999, 0.7688, 0.6615], ["O", 0.9087, 0.0354, 0.6454], ["P", 0.2917, 0.2624, 0.6137], ["P", 0.8749, 0.9658, 0.7301], ["P", 0.9991, 0.8531, 0.5935], ["O", 0.2067, 0.4779, 0.6742], ["O", 0.4383, 0.9051, 0.9291], ["O", 0.1458, 0.2756, 0.965], ["O", 0.7544, 0.7882, 0.6314], ["O", 0.3218, 0.88, 0.6882], ["O", 0.5767, 0.2538, 0.5794], ["O", 0.8261, 0.435, 0.9242], ["Tb", 0.784, 0.1563, 0.6493], ["O", 0.0366, 0.4473, 0.7623], ["O", 0.6743, 0.8325, 0.5875], ["O", 0.1201, 0.4422, 0.9238], ["O", 0.3403, 0.6179, 0.586], ["O", 0.6383, 0.9366, 0.6297], ["O", 0.9693, 0.4429, 0.5845], ["O", 0.5019, 0.3677, 0.9256], ["O", 0.1792, 0.6917, 0.7402], ["O", 0.8308, 0.7942, 0.8383], ["O", 0.1107, 0.315, 0.791], ["O", 0.9747, 0.3054, 0.6239], ["P", 0.5059, 0.273, 0.9445], ["O", 0.1443, 0.9494, 0.7631], ["O", 0.2105, 0.9191, 0.9266], ["P", 0.9846, 0.7483, 0.6832], ["O", 0.0255, 0.4643, 0.8126], ["O", 0.8831, 0.163, 0.9648], ["O", 0.7071, 0.0526, 0.689], ["P", 0.5706, 0.0473, 0.9369], ["P", 0.0095, 0.1501, 0.9541], ["O", 0.2011, 0.4877, 0.7244], ["P", 0.5752, 0.1427, 0.5979], ["O", 0.0627, 0.8224, 0.7074], ["P", 0.8217, 0.4702, 0.952], ["O", 0.8388, 0.609, 0.9621], ["O", 0.2217, 0.2939, 0.7017], ["P", 0.266, 0.8591, 0.6608], ["O", 0.5208, 0.7394, 0.9705], ["P", 0.1051, 0.5383, 0.7385], ["O", 0.8475, 0.3492, 0.6757], ["O", 0.0262, 0.043, 0.8706], ["O", 0.8652, 0.6079, 0.6825], ["P", 0.7499, 0.8845, 0.8368], ["O", 0.9981, 0.0132, 0.9646], ["O", 0.2656, 0.5814, 0.7868], ["P", 0.4256, 0.1364, 0.6425], ["P", 0.0348, 0.9619, 0.7774], ["P", 0.8917, 0.3477, 0.7028], ["O", 0.9172, 0.4339, 0.9681], ["P", 0.9027, 0.8998, 0.6437], ["O", 0.0003, 0.8735, 0.6238], ["P", 0.2771, 0.8477, 0.938], ["O", 0.0016, 0.1527, 0.9249], ["O", 0.2175, 0.6914, 0.9284], ["O", 0.7195, 0.5973, 0.8017], ["O", 0.1091, 0.2345, 0.8357], ["O", 0.335, 0.427, 0.6171], ["P", 0.4215, 0.5616, 0.6007], ["P", 0.1233, 0.4708, 0.7928], ["P", 0.7945, 0.7433, 0.8083], ["O", 0.6332, 0.8476, 0.8541], ["O", 0.0744, 0.0765, 0.7983], ["P", 0.6854, 0.0753, 0.7171], ["O", 0.9415, 0.8234, 0.7931], ["O", 0.7709, 0.2472, 0.7214], ["O", 0.5271, 0.1591, 0.9298], ["O", 0.722, 0.8399, 0.8058], ["O", 0.3977, 0.1932, 0.9656], ["Tb", 0.2729, 0.9189, 0.7278], ["O", 0.3826, 0.595, 0.9317], ["O", 0.6979, 0.208, 0.6152], ["O", 0.9242, 0.9737, 0.7596], ["O", 0.3315, 0.2481, 0.5855], ["O", 0.1518, 0.1667, 0.6227], ["O", 0.9487, 0.228, 0.8704], ["O", 0.5504, 0.0142, 0.5821], ["O", 0.8674, 0.18, 0.5819], ["O", 0.137, 0.8609, 0.5856], ["O", 0.7896, 0.046, 0.7345], ["Tb", 0.9099, 0.2715, 0.909], ["O", 0.5849, 0.0438, 0.9665], ["P", 0.9913, 0.1339, 0.8559], ["O", 0.3234, 0.8159, 0.6395], ["O", 0.2627, 0.1052, 0.715], ["P", 0.1784, 0.1701, 0.7234], ["O", 0.7924, 0.8283, 0.7188], ["O", 0.5491, 0.1743, 0.6586], ["O", 0.6589, 0.3517, 0.9634], ["O", 0.4817, 0.5015, 0.9655], ["O", 0.2178, 0.5577, 0.9683], ["P", 0.1668, 0.3976, 0.6982], ["P", 0.6461, 0.822, 0.6169], ["O", 0.2837, 0.0176, 0.6528], ["O", 0.9863, 0.9741, 0.5821], ["O", 0.9753, 0.4895, 0.718], ["P", 0.5224, 0.6345, 0.949], ["O", 0.648, 0.6953, 0.9332], ["O", 0.0004, 0.2928, 0.7023], ["O", 0.4343, 0.0825, 0.6138], ["O", 0.5445, 0.0181, 0.7286], ["O", 0.6962, 0.082, 0.9212], ["O", 0.5098, 0.6733, 0.622], ["O", 0.28, 0.8412, 0.9686], ["O", 0.125, 0.3386, 0.5833], ["P", 0.2304, 0.562, 0.9385], ["O", 0.406, 0.2648, 0.6342], ["P", 0.9842, 0.3171, 0.595], ["O", 0.9327, 0.8545, 0.6696], ["O", 0.0146, 0.0653, 0.7148], ["O", 0.5183, 0.5373, 0.5831], ["O", 0.863, 0.0442, 0.8354]]}, "definitions": "The barrier for holes is the channel's valence edge less the insulator's, and that for electrons is the insulator's conduction edge less the channel's. By our own rule, the glass's valence edge passes over one filled level for every 20 anions, which in oxides usually puts it 0.2 to 0.7 eV under the highest, and with nitrogen can put it further. Its conduction edge passes over up to as many empty levels that are spread over fewer than ten atoms.", "run_times": ["r²SCAN and HSE06 on the channel's crystal in our DFT code (4 atoms): 11 s on 16 vCPUs (Intel Xeon).", "melt, quench and vibrations of the glass with PET-MAD, 6 runs (109 atoms): 828 to 916 s each on 4 vCPUs (Intel Xeon).", "r²SCAN relaxation of the glass in our DFT code, 6 runs (109 atoms): 423 to 2,492 s each on 16 vCPUs (Intel Xeon).", "levels of the glass in our DFT code, once with HSE06 and twice with dielectric-dependent PBE0, 6 runs (109 atoms): 399 to 533 s each on 16 vCPUs (Intel Xeon).", "melt and quench of the insulator on the channel with PET-MAD, 10 runs (286 atoms): 1,171 to 1,795 s each on 16 vCPUs (AMD EPYC).", "r²SCAN relaxation of the stack in our DFT code, 10 runs (376 atoms): 745 to 2,177 s each on 16 vCPUs (Intel Xeon)."]}